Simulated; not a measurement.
{"formula": "BaCrSbO6", "space_group": "P312", "property": "altermagnetism and spin splitting", "method": {"name": "r²SCAN+U (U = 1 eV on Cr)", "program": "dft", "known_error": "Its classing of a given order agreed with a second analysis for all 137 antiferromagnets in our tests, so it is as sure as the calculated order and structure."}, "notes": ["These values belong to the calculated collinear order, which may well not be the real one, and another order would have others.", "The values leave out spin–orbit coupling.", "The remaining notes are on the crystal's structure and ground state.", "In our tests on oxides, the gap in r²SCAN with a U missed measured ones by 0.5 eV on average, and was about as often too wide as too narrow.", "r²SCAN+U can choose the wrong magnetic order, or give one to a crystal that really has none."], "structure": {"cell": {"a": 5.184, "c": 5.689}, "sites": [["Ba", "1a", 0, 0, 0], ["Cr", "1d", "1/3", "2/3", 0.5], ["Sb", "1f", "2/3", "1/3", 0.5], ["O", "6l", 0.0158, 0.4114, 0.306]], "relaxed_in": "r²SCAN+U (U = 1 eV on Cr)", "starting_structure": "a calculated one from the Alexandria database"}, "values": {"is_altermagnet": false, "largest_spin_moment_within_a_sphere_μB": 1.02}, "ground_state": {"method": "r²SCAN+U", "program": "dft", "energy_above_hull_meV_per_atom": 173, "magnetic_order": "antiferromagnetic"}, "notes_on_the_results": {"notes": ["In the calculated order, spins are opposed in 2/3 of the Cr–Cr pairs at 5.18 Å and in all at 5.69 Å. The real crystal's pattern can be another.", "It isn't an altermagnet, since a translation takes one spin's atoms to the other's, which makes the two spins' bands the same at every k-point. None of the orders that were searched is one."]}}